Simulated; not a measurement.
{"formula": "Ba2BiF8", "space_group": "Imm2", "property": "band gap", "method": {"name": "HSE06, without phonons or spin–orbit coupling", "program": "dft", "known_error": "We have no test on such magnets, and in our tests on 44 magnetic insulators of 3d metals HSE06 missed the measured gap by 0.7 eV on average."}, "notes": ["Whether the gap is direct is judged in the zone of the magnetic cell, which is twice as large as the crystal's primitive cell and folds its bands.", "Spin–orbit coupling, which is left out, may narrow or close this gap.", "In our tests on 266 insulators with bismuth, it took 0.45 eV off the gap in the median, and up to 1.7.", "HSE06 with spin–orbit coupling isn't set up here for magnets.", "The remaining notes are on the crystal's structure and ground state.", "The ground state's two gaps alone don't show whether spin–orbit coupling has inverted the bands.", "r²SCAN can choose the wrong magnetic order, or give one to a crystal that really has none."], "caution": "The crystal's structure or ground state is in some doubt; see the notes after the results.", "structure": {"cell": {"a": 5.611, "b": 13.117, "c": 4.569}, "sites": [["Ba", "4d", 0, 0.3181, 0], ["Bi", "2a", 0, 0, 0.1258], ["F", "4c", 0.2411, 0, 0.4866], ["F", "4d", 0, 0.2041, 0.4823], ["F", "8e", 0.246, 0.1196, 0.9986]], "relaxed_in": "r²SCAN", "starting_structure": "a calculated one from the Alexandria database"}, "values": {"band_gap_eV": 1.47, "gap_type": "indirect", "least_direct_gap_eV": 1.57, "band_gap_with_spin_orbit_eV": null, "sizes_of_the_largest_moments_within_atomic_spheres_μB": {"Bi": 0.14, "F": 0.13}}, "ground_state": {"method": "r²SCAN", "program": "dft", "energy_above_hull_meV_per_atom": 52, "band_gap_eV": 0.59, "band_gap_with_spin_orbit_eV": 0.59, "magnetic_order": "antiferromagnetic"}, "notes_on_the_results": {"notes": ["The remaining notes are on the crystal's structure and ground state.", "Each spin is spread over several atoms or lies between them. The spin density's absolute value adds up to 1.05 μB per formula unit, and the moments within atomic spheres, without their signs, to 0.81. The state that counts as parallel spins has a net moment of 1.00 μB per formula unit.", "By the formula's charges, its Bi has a partly filled s shell, so in the real crystal those ions may split into two valences, and have no moments. In our tests the lowest forms of BaBiO₃, SrBiO₃ and BiO₂ had two Bi sites and no moments."]}, "run_times": {"this_property": ["HSE06 single point with band energies (22 atoms, 3×3×3 k-mesh, bands at 6 k-points, spin-polarised): 5.2 min on 16 vCPUs (Intel Xeon)."]}}